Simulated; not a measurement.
{"formula": "ZrSi", "space_group": "Pnma", "property": "relaxed structure and ground state", "method": {"name": "rVV10", "program": "VASP 6.6.1", "in_general": "The crystal is relaxed with density functional theory in VASP, a plane-wave PAW code, using rVV10, a nonlocal van der Waals functional, with spin. DFT starts from a learned potential's guess (PET-MAD or PET-OMat) where that lies near the starting structure, and from the starting structure too where the guess goes far. A few collinear magnetic orders are tried wherever a moment survives, and the relaxation keeps the starting symmetry unless such an order lowers it. All this is at 0 K, for perfectly ordered crystals, without zero-point energy, spin–orbit coupling or a Hubbard U. VASP gives the energies, forces and stresses, and our own optimiser moves the atoms and the cell, with the stress corrected for the finite cutoff."}, "structure": {"cell": {"a": 7.052, "b": 3.814, "c": 5.34}, "sites": [["Zr", "4c", 0.1761, 0.25, 0.1253], ["Si", "4c", 0.0427, 0.25, 0.6384]], "relaxed_in": "rVV10", "starting_structure": "a calculated one from the Materials Project", "before_relaxation": {"space_group": "Pnma", "cell": {"a": 7.007, "b": 3.793, "c": 5.317}, "sites": [["Zr", "4c", 0.1752, 0.25, 0.1246], ["Si", "4c", 0.0427, 0.25, 0.6369]]}}, "values": {"volume_Å3_per_atom": 17.95, "density_g_per_cm3": 5.52, "formation_energy_eV_per_atom": -0.83, "band_gap_eV": 0.0, "magnetic_order": "none"}, "notes_on_the_results": {"notes": ["Relaxed ZrSi: space group Pnma, 8 atoms in the primitive cell, 17.95 Å³ per atom, 5.52 g/cm³", "Neighbours: Zr has 7 Si at 2.75 to 2.94 Å and 6 Zr (2 at 3.41 and 4 at 3.44 Å). Si has 2 Si at 2.49 Å (100° apart) and 7 Zr at 2.75 to 2.94 Å.", "Formation energy: −0.830 eV per atom, from hcp Zr (space group P6_3/mmc) and Si (space group Fd-3m).", "Magnetism: no moments. No lower state came from starting with parallel spins.", "Band gap (rVV10): none, as the valence and conduction bands overlap, by at least 0.60 eV. The density of states at the Fermi level, averaged over about 0.1 eV, is 0.25 per eV per atom."]}, "run_times": {"this_calculation": ["VASP, rVV10 single point, 4 runs (8 atoms): from 37 s (168 k-points, light settings) to 67 s (168 k-points, spin-polarised, light settings) on 16 vCPUs, summing to 3.5 min.", "The learned potential PET-OMat, finite-difference Hessian to precondition DFT's relaxation (8 atoms): 8 s on 4 vCPUs (AMD EPYC).", "VASP, rVV10 relaxation (8 atoms, 120 k-points, 4 steps): 1.8 min on 16 vCPUs (AMD EPYC).", "VASP, rVV10 single point with band energies (8 atoms, 320 k-points, bands at 656 k-points): 3.3 min on 16 vCPUs (Intel Xeon).", "Together these used 2.3 vCPU-hours."]}}